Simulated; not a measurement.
{"formula": "Tl3TbBi2S6", "space_group": "C2/m", "property": "effective masses", "method": {"name": "r²SCAN+rVV10 without spin–orbit coupling or phonons, as the bare bands' conductivity masses, averaged over each edge's carriers at 300 K", "program": "Our DFT code and BoltzTraP2 26.3.1", "known_error": "Without spin–orbit coupling, masses in compounds of Tl, Pb, Bi, Po or At can be far off, and in our tests on two lead chalcogenides were about four times the measured ones or more."}, "notes": ["A carrier's mass is the harmonic mean over directions.", "The distance to the next band is the least at one k-point, among the states within 0.1 eV of the edge.", "Spin–orbit coupling on its heavy atoms can change the masses markedly.", "Real 4f levels, which are left out, can lie within the gap, and then take the place of a band edge.", "Coordinates of k are in the reciprocal axes of the conventional cell.", "The remaining notes are on the crystal's structure and ground state.", "Tb is calculated as trivalent, with its 4f electrons held in the core, so their moment and levels are left out. Its PAW file is pslibrary's, regenerated with an added f projector that was set by agreement with VASP.", "Without spin–orbit coupling, the gap in r²SCAN+rVV10 of a compound of Pb, Bi or Po can be far wider than the real one, as it is in PbTe and Bi₂Te₃.", "With spin–orbit coupling a gap in r²SCAN+rVV10 is usually too narrow, so it needn't be nearer the real one than the gap without.", "The ground state's values with spin–orbit coupling are our DFT code's without it, plus the changes that VASP finds in r²SCAN, since our DFT code can't add it with our PAW files that hold 4f electrons in the core."], "caution": "The crystal's structure or ground state is in some doubt; see the notes after the results.", "structure": {"cell": {"a": 7.052, "b": 12.215, "c": 7.747, "beta": 107.64}, "sites": [["Tl", "2a", 0, 0, 0], ["Tl", "4g", 0, 0.3329, 0], ["Tb", "2d", 0, 0.5, 0.5], ["Bi", "4h", 0, 0.1665, 0.5], ["S", "4i", 0.2427, 0, 0.7078], ["S", "8j", 0.2322, 0.3367, 0.7076]], "relaxed_in": "r²SCAN+rVV10", "starting_structure": "a calculated one from the Alexandria database"}, "values": {"electron_mass_mₑ": 0.28, "electron_masses_by_direction_mₑ": {"at 7° from [10−1]": 0.19, "along b": 0.35, "at 13° from [101]": 0.37}, "electron_density_of_states_mass_mₑ": 0.35, "effective_density_of_conduction_states_at_300_K_per_cm3": 5.3e+18, "conduction_bottom_at": "zone-boundary point k = (0, 1, 0)", "distance_to_the_next_conduction_band_eV": 0.95, "hole_mass_mₑ": 0.85, "hole_masses_by_direction_mₑ": {"at 5° from c": 0.64, "at 5° from the normal to the bc plane": 0.97, "along b": 1.1}, "hole_density_of_states_mass_mₑ": 0.89, "effective_density_of_valence_states_at_300_K_per_cm3": 2.1e+19, "valence_top_at": "zone-boundary point k = (0, 0, 0.5)", "distance_to_the_next_valence_band_eV": 0.65}, "ground_state": {"method": "r²SCAN+rVV10", "program": "our DFT code", "energy_above_hull_meV_per_atom": 0, "magnetic_order_without_4f_moments": "none"}, "notes_on_the_results": {"notes": ["The remaining notes are on the crystal's structure and ground state.", "The ground state's band edges weren't searched for again with spin–orbit coupling, so its gap with that may be too wide."]}, "run_times": {"this_property": ["Our DFT code, r²SCAN+rVV10 single point with band energies, 6 runs (12 atoms, 30 k-points): from 9 s (bands at 155 k-points) to 32 s (bands at 288 k-points) on 16 vCPUs (Intel Xeon), summing to 1.9 min.", "BoltzTraP2, band interpolation and Boltzmann transport (12 atoms, 2 bands, 721 irreducible k-points): 26 s on 4 vCPUs (Intel Xeon).", "Together these used 31 vCPU-minutes."]}}